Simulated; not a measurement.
{"formula": "LiMg6ScO8", "space_group": "P4/mmm", "property": "refractive index and optical absorption", "method": {"name": "r²SCAN by independent particles, moved to HSE06's gap, without excitons, local fields, phonons or spin–orbit coupling", "program": "dft", "known_error": "In our tests on 54 crystals with direct gaps over 1.2 eV, it missed the refractive index measured below the gap by 3% on average, while Abbe numbers were about a quarter too high, and absorption near the edge was often only half the measured."}, "notes": ["The remaining notes are on the crystal's structure and ground state.", "The gap in r²SCAN is typically 20 to 30% too narrow, by our tests."], "values": {"refractive_index_at_long_wavelengths": 1.74, "electronic_permittivity": 3.04, "refractive_index_at_589_nm": 1.76, "refractive_index_at_589_nm_by_polarisation": {"across c": 1.76, "along c": 1.75}, "birefringence_at_long_wavelengths": 0.01, "birefringence_at_589_nm": 0.012, "abbe_number": 58, "onset_of_direct_absorption_at_1_per_μm_eV": 6.22, "onset_above_band_gap_eV": 0.23, "onset_of_direct_absorption_at_10_per_μm_eV": 7.18, "direct_absorption_at_589_nm_per_μm": 0, "efficiency_of_an_ideal_solar_cell_0.5_μm_thick_by_direct_absorption_percent": 0.0}, "structure": {"cell": {"a": 4.202, "c": 8.53}, "sites": [["Li", "1a", 0, 0, 0], ["Mg", "1b", 0, 0, 0.5], ["Mg", "1d", 0.5, 0.5, 0.5], ["Mg", "4i", 0, 0.5, 0.252], ["Sc", "1c", 0.5, 0.5, 0], ["O", "2e", 0, 0.5, 0.5], ["O", "2f", 0, 0.5, 0], ["O", "2g", 0, 0, 0.2583], ["O", "2h", 0.5, 0.5, 0.2488]], "relaxed_in": "r²SCAN", "starting_structure": "a calculated one, made by putting other elements into a structure from the Materials Project or the Crystallography Open Database and relaxing it with the learned potential PET-OMat"}, "ground_state": {"method": "r²SCAN", "program": "dft", "energy_above_hull_meV_per_atom": 23, "magnetic_order": "none"}, "notes_on_the_results": {"notes": ["Every transition is moved up by 1.30 eV, which makes the least direct gap 5.99 eV, as in HSE06. That is also its band gap. The calculated cell is nearly 8 copies of a smaller one, whose bands it folds together, so the least direct gap here may be an indirect gap of that smaller cell.", "The transition across r²SCAN's least direct gap, at Γ in this cell's folded zone, is forbidden or nearly so: its Kane energy 2|p|²/m is under 0.01 eV. The first transition at that point whose mean Kane energy is 1 eV or more lies 0.65 eV higher.", "Some polarisation reaches 1 per μm at 6.16 eV, and at 6.40 eV all of them do, a spread of 0.24 eV. By axis, it is first reached at 6.16 eV across c and 6.40 eV along c.", "Up to 13 eV, the mean ε₂, smoothed by 0.1 eV, has peaks of 2.9 at 8.1 eV, 2.9 at 9.6 eV and 3.7 at 10.7 eV.", "The onsets share the error of HSE06's gap. In our tests on crystals other than halides to which it gave 4 to 6 eV, HSE06 missed 14 measured band gaps by 0.4 eV on average, nearly always too narrow, and 28 edges of absorption by as much, either way."]}, "run_times": {"this_property": ["HSE06 single point with band energies (16 atoms, 75 k-points, bands at 6 k-points): 21 s on 16 vCPUs (Intel Xeon).", "r²SCAN single point with independent-particle optics (16 atoms, 100 k-points, 50-point k-mesh for the optics, 105 bands, k·p interpolation between the k-points): 59 s on 4 vCPUs (Intel Xeon).", "r²SCAN single point with independent-particle optics (16 atoms, 100 k-points, 1 k-point for the optics, 32 empty bands): 19 s on 4 vCPUs (Intel Xeon).", "Together these used 11 vCPU-minutes."]}}